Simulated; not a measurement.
{"formula": "HfTi2Ga2", "space_group": "P4/mbm", "property": "magnetic ground state among collinear orders", "method": {"name": "r²SCAN", "program": "dft", "known_error": "On metals with no moment on V to Ni or in an f shell in our tests, it told rightly whether a magnet has a net moment or is an antiferromagnet in 4 of 7, gave moments to 7 of 18 that have no magnetic order, and made weak magnets' moments several times too large. Its competing phases and elements may have used any of our builds. Put on one zero, their energies agreed within 0.13 meV per atom in nine of ten, but about one magnetic run in fifty ended in another state."}, "notes": ["The moments are spins alone, and a site's is that within a sphere whose radius is about 0.4 of its atom's shortest bond.", "The values with spin–orbit coupling rest on a further run, with no atom moved and the spins started along c. All the others leave it out.", "r²SCAN can give a metal moments that are too large, or that the real one lacks, and can choose the wrong order."], "caution": "Some of these results are doubtful; see the notes after them.", "structure": {"cell": {"a": 7.247, "c": 3.278}, "sites": [["Hf", "2a", 0, 0, 0], ["Ti", "4h", 0.1767, 0.6767, 0.5], ["Ga", "4g", 0.3775, 0.8775, 0]], "relaxed_in": "r²SCAN", "starting_structure": "a calculated one from the Alexandria database"}, "values": {"magnetic_order": "antiferromagnetic", "kind_of_order_is_decided_in_this_method": true, "net_moment_μB_per_formula_unit": 0.0, "site_moments_μB": {"Ti": [0.7, -0.7]}, "with_spin_orbit": {"sizes_of_spin_moments_μB": {"Ti": 0.7}}, "without_it_on_the_same_k_points": {"sizes_of_spin_moments_μB": {"Ti": 0.7}}, "list_of_orders": [{"order": "the ground state's order (spins opposed in all of the Ti–Ti pairs at 3.25 Å and none at 3.62 Å)", "energy_meV_per_magnetic_atom": -19.0}, {"order": "spins opposed in all of the Ti–Ti pairs at 3.25 Å and all at 3.62 Å (0.5 μB on Ti)", "energy_meV_per_magnetic_atom": -9.8}, {"order": "no moments", "energy_meV_per_magnetic_atom": 0}]}, "ground_state": {"method": "r²SCAN", "program": "dft", "energy_above_hull_meV_per_atom": 63}, "notes_on_the_results": {"notes": ["By their coarse meshes of k-points, the list's energies can be several meV off.", "Spins are opposed in all of the Ti–Ti pairs at 3.28 Å and in none at 3.62 Å.", "This is the lowest state found from nine collinear starts. The list's distances and energies, per Ti, are from rougher runs with fewer k-points, on the structure relaxed from parallel spins. With the two compared states relaxed and with the full k-points, this state lies 22 meV per Ti below the state without moments."]}}